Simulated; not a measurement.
{"formula": "V12CuGa3", "space_group": "Pmmm", "property": "Bader charges", "method": {"name": "r²SCAN, with Bader's analysis of the density", "program": "our DFT code", "known_error": "In our tests on over 100 crystals, our DFT code's and VASP's mean charges of an element differed by 0.01 e in the median, and by about 0.3 e at most, in perchlorates, where our DFT code's match a calculation with all the electrons."}, "notes": ["A Bader charge is not an oxidation state: in a salt it's usually smaller, and in an alloy it also counts how the atoms share the space.", "Our own script averages the atoms' charges, and gives any maximum of the density on a bond between two like atoms of a non-metal or metalloid to those atoms.", "Electrons between the atoms, as in an electride, count as an atom's unless the density has a maximum there.", "The remaining notes are on the crystal's structure and ground state.", "r²SCAN can give a metal moments that are too large, or that the real one lacks, and can choose the wrong order."], "caution": "The crystal's structure or ground state is in some doubt; see the notes after the results.", "structure": {"cell": {"a": 4.772, "b": 4.777, "c": 9.574}, "sites": [["V", "2m", 0, 0.2537, 0], ["V", "2n", 0, 0.2486, 0.5], ["V", "2s", 0.5, 0, 0.1209], ["V", "2s", 0.5, 0, 0.3721], ["V", "4x", 0.2517, 0.5, 0.2472], ["Cu", "1f", 0.5, 0.5, 0], ["Ga", "1h", 0.5, 0.5, 0.5], ["Ga", "2q", 0, 0, 0.25]], "relaxed_in": "r²SCAN", "starting_structure": "a calculated one from the Alexandria database"}, "values": {"mean_charges_e": {"V": 0.41, "Cu": -1.28, "Ga": -1.2}, "mean_basin_volumes_Å3": {"V": 12.4, "Cu": 16.2, "Ga": 17.6}}, "ground_state": {"method": "r²SCAN", "program": "our DFT code", "energy_above_hull_meV_per_atom": 36, "magnetic_order": "antiferromagnetic"}, "notes_on_the_results": {"notes": ["The remaining notes are on the crystal's structure and ground state.", "In its magnetic order, a distortion shifts atoms by up to 0.07 Å, which is averaged out in the structure that is given."]}, "run_times": {"this_property": ["Our DFT code, r²SCAN single point with Bader charges (16 atoms, 448 k-points, spin-polarised): 7.1 min on 16 vCPUs (AMD EPYC)."]}}